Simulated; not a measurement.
{"formula": "C9H7NaO7", "space_group": "P-1", "property": "band gap", "method": {"name": "HSE06, without phonons or spin–orbit coupling, but for the values that name the coupling", "program": "dft"}, "notes": ["Coordinates of k are in the reciprocal axes of the conventional cell."], "caution": "The crystal's structure or ground state is in some doubt; see the notes after the results.", "values": {"band_gap_eV": 4.29, "gap_type": "indirect", "valence_top_at": "zone-boundary point k = (0.5, 0, 0.5)", "conduction_bottom_at": "zone-boundary point k = (0, 0.5, 0)", "least_direct_gap_eV": 4.43, "least_direct_gap_at": "zone-boundary point k = (0.5, 0, 0.5)", "band_gap_with_spin_orbit_eV": 4.29}, "structure": {"cell": {"a": 6.873, "b": 6.876, "c": 10.524, "alpha": 87.86, "beta": 83.17, "gamma": 68.17}, "sites": [["Na", "2i", 0.2163, 0.3234, 0.4123], ["H", "2i", -0.0317, 0.8238, 0.0876], ["H", "2i", 0.0684, 0.3396, 0.1588], ["H", "2i", 0.1146, 0.7573, 0.6942], ["H", "2i", 0.2013, 0.513, 0.6757], ["H", "2i", 0.2403, 0.9853, 0.5739], ["H", "2i", 0.2375, 0.7695, 0.8999], ["H", "2i", 0.3004, 0.2667, 0.8519], ["C", "2i", 0.0244, 0.8289, 0.3367], ["C", "2i", 0.1273, 0.8071, 0.1012], ["C", "2i", 0.1827, 0.8123, 0.2236], ["C", "2i", 0.2773, 0.776, 0.9958], ["C", "2i", 0.3599, 0.2854, 0.1031], ["C", "2i", 0.3899, 0.7861, 0.2409], ["C", "2i", 0.4441, 0.8089, 0.3722], ["C", "2i", 0.4605, 0.2466, 0.865], ["C", "2i", 0.4835, 0.7499, 0.0122], ["O", "2i", 0.0533, 0.693, 0.4185], ["O", "2i", 0.0769, 0.6348, 0.7111], ["O", "2i", 0.1497, 0.0034, 0.6629], ["O", "2i", 0.1688, 0.3104, 0.0771], ["O", "2i", 0.309, 0.9618, 0.4368], ["O", "2i", 0.3872, 0.3154, 0.5921], ["O", "2i", 0.4057, 0.292, 0.2113]], "relaxed_in": "r²SCAN+rVV10", "starting_structure": "a measured one from the Crystallography Open Database"}, "ground_state": {"method": "r²SCAN+rVV10", "program": "dft", "energy_above_hull_meV_per_atom": 132, "band_gap_eV": 3.44, "magnetic_order": "none"}, "notes_on_the_results": {"notes": ["Spin–orbit coupling doesn't change the gap in r²SCAN on this structure, and so is taken not to change HSE06's.", "The remaining notes are on the crystal's structure and ground state.", "Its volume ends 5% smaller than in the measured structure from which it began."], "on_the_method": {"known_error": "In our tests on crystals other than halides to which it gave 4 to 6 eV, HSE06 missed 14 measured band gaps by 0.4 eV on average, nearly always too narrow, and 28 edges of absorption by as much, either way."}}, "run_times": {"this_property": ["HSE06 single point with band energies (48 atoms, 12 k-points, bands at 8 k-points): 63 s on 16 vCPUs (AMD EPYC).", "r²SCAN single point, 2 runs (48 atoms): 10 s (24 k-points) and 19 s (90 k-points) on 16 vCPUs (AMD EPYC).", "r²SCAN single point with band energies, 3 runs (48 atoms, 24 k-points): from 10 s (bands at 15 k-points) to 25 s (bands at 82 k-points) on 16 vCPUs (AMD EPYC), summing to 54 s.", "r²SCAN+SOC single point with band energies (48 atoms, 24 k-points, with a search for the band edges over many further k-points): 30 s on 16 vCPUs (AMD EPYC).", "Together these used 47 vCPU-minutes.", "Of these, the runs added for a study of the band edges with spin–orbit coupling (methods run: r²SCAN, r²SCAN+SOC) used 30 vCPU-minutes.", "A calculation may also rest on runs that weren't added for it."]}}